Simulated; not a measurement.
{"material": "amorphous Si₅₇Al₄₃ oxide", "nominal_atomic_percent": {"Al": 15.44, "O": 64.09, "Si": 20.47}, "how_its_cells_were_made": "The learned potential PET-MAD-S 1.6 cooled 6 melts of about 103 atoms (starting temperature 3900 to 4300 K) at 86 to 95 K/ps, with its pressure corrected to DFT's, to 45% of their starting temperature, and then to 300 K in a few ps. VASP, in r²SCAN+rVV10 without spin, then relaxed each glass's atoms and volume at 0 K. Springs kept the hot anions from pairing. So fast a quench leaves more disorder than a real glass has, and the composition may really crystallise or unmix.", "cells": 6, "density": {"method": "The volume that VASP's r²SCAN+rVV10 gave after the learned potential's quench.", "known_error": "It was 4% from the measured density (root mean square) in 45 oxide glasses and dense films.", "g_per_cm3": 2.49}, "thermal_conductivity": {"method": "Calculated by the harmonic theory of Allen and Feldman, in r²SCAN+rVV10 without spin, by our plane-wave PAW DFT code. That relaxed each cell's atoms again at its volume, to 0.003 eV/Å, and found its force constants by perturbation theory, at 500 eV and Γ. They were interpolated to 4×4×4 wavevectors, with the long-ranged forces of the Born charges. A mode's diffusivity sums its couplings to the others by the heat flux, and we gave that sum's delta function a Gaussian's standard deviation of 1.4 to 1.5 meV, which is four spacings of the lower half of the modes. The modes have Bose–Einstein statistics, and the structure is frozen at every temperature. Anharmonicity, the long free paths of sound waves, any electrons' heat and a film's interfaces are left out.", "known_error": "It usually reads low, and it failed its check on films. For about 55 bulk oxide glasses at room temperature, it gave a median 0.8 of the measured value, and 0.65 to 1.1 for eight in ten. About a quarter of those were measured as diffusivities, which we multiplied by our own heat capacities. For 19 oxide and nitride films the median was 0.8 too, but that range was 0.5 to 1.6, and it predicted the changes between one laboratory's films no better than assuming none. In–Zn and In–Ga–Zn oxides read 0.45 to 0.75, and no oxide of Hf or Zr could be checked. Other temperatures are nearly unchecked, and the cold values can be much lower still, as Si₃N₄'s was at 100 K.", "numerical_tests": "In tests on three to fourteen oxide cells each, other k-points, a higher cutoff or HSE06 moved the value at 300 K by under 2%. Twice the atoms moved Al₂O₃'s by 2%, and SiO₂'s by −1 ± 8%. VASP's force constants, with our own sum, agreed within 3% in two cells.", "at_300_k_w_per_m_k": 0.985, "its_standard_error_over_the_cells": 0.03, "by_cell_at_300_k_w_per_m_k": {"1": 0.967, "2": 1.07, "3": 0.907, "4": 1.07, "5": 0.897, "6": 0.995}, "thermal_diffusivity_at_300_k_mm2_per_s": 0.521, "by_temperature_w_per_m_k": {"100 K": 0.46, "150 K": 0.66, "200 K": 0.803, "250 K": 0.907, "300 K": 0.985, "400 K": 1.09, "500 K": 1.15, "600 K": 1.2}}, "minimum_thermal_conductivity": {"method": "Cahill and Pohl's formula, for comparison, with the speeds of sound from Voigt's averages of VASP's r²SCAN+rVV10 elastic constants. For those a learned potential proposed how the ions follow a strain.", "known_error": "For about 75 oxides and nitrides, the value at 300 K was a median 1.0 times the measured one, and 0.7 to 1.6 for eight in ten. Such cells' Young's moduli average about a fifth under the measured ones, so the speeds are probably a tenth low.", "longitudinal_and_transverse_speeds_km_per_s": [6.37, 3.68], "at_300_k_w_per_m_k": 1.1, "at_high_temperature_w_per_m_k": 1.4}, "thermodynamics": {"method": "Our harmonic sums over the same r²SCAN+rVV10 modes of our DFT code, at constant volume.", "known_error": "They weren't checked against measurements. They leave out anharmonicity, expansion, the glass transition and the configurational entropy.", "heat_capacity_j_per_g_k": {"100 K": 0.259, "150 K": 0.417, "200 K": 0.552, "250 K": 0.665, "300 K": 0.758, "400 K": 0.896, "500 K": 0.988, "600 K": 1.05}, "vibrational_entropy_at_300_k_j_per_k_and_mole_of_atoms": 14.1, "zero_point_energy_mev_per_atom": 99.1}, "vibrations": {"method": "Our sums over the same harmonic r²SCAN+rVV10 modes and Allen–Feldman diffusivities of our DFT code, with the cells pooled. A participation ratio is 1 where all atoms share a mode's energy equally.", "known_error": "They weren't checked against measurements. In four cells of various glasses, VASP's wavenumbers agreed within about 5 cm⁻¹ (root mean square). So small a cell describes the lowest band poorly, and overstates a localised mode's participation ratio.", "columns": ["per cent of the modes", "their mean diffusivity in mm²/s", "per cent of the conductivity at 300 K", "their mean participation ratio at Γ", "per cent of the infrared intensity at Γ, by the Born charges of every cell"], "by_wavenumber_per_cm": {"0 to 100": [5.0, 0.961, 14.8, 0.46, 0.2], "100 to 200": [11.9, 0.74, 26.3, 0.49, 0.9], "200 to 300": [13.0, 0.608, 22.0, 0.48, 2.2], "300 to 400": [13.6, 0.467, 15.9, 0.47, 6.0], "400 to 500": [10.9, 0.354, 8.4, 0.45, 9.9], "500 to 600": [7.7, 0.308, 4.3, 0.36, 6.1], "600 to 700": [7.1, 0.329, 3.5, 0.34, 8.0], "700 to 800": [7.9, 0.266, 2.5, 0.29, 9.0], "800 to 900": [5.5, 0.184, 1.0, 0.18, 11.6], "900 to 1000": [3.6, 0.096, 0.2, 0.08, 8.2], "1000 to 1100": [6.7, 0.156, 0.5, 0.14, 22.0], "1100 to 1200": [5.7, 0.259, 0.6, 0.15, 13.6], "1200 to 1300": [1.5, 0.2, 0.1, 0.07, 2.3]}}, "dielectric_response": {"method": "Perturbation theory in r²SCAN+rVV10 by our DFT code, on a shifted 2×2×2 mesh, with the ions' part from the harmonic modes at Γ. One soft mode can dominate that part in a cell, so these are medians over every cell.", "known_error": "These weren't themselves checked against measurements. In 356 oxide cells both constants were a median 2% above those of a method in VASP, whose static constant erred by about 25% against measured oxides. That one was 1.6 to 1.8 times too high for five of nine films with much La or Zr, and only 0.4 to 0.6 of the four highest measured constants, those of Nb₂O₅, SrTa₂O₆, LaLuO₃ and a bismuth borate.", "electronic_dielectric_constant": 2.35, "static_dielectric_constant": 5.4, "mean_born_charges_e": {"Al": 2.68, "O": -1.66, "Si": 3.19}}, "run_times": ["r²SCAN+rVV10 relaxation, perturbation theory with a field and Allen–Feldman sums in our DFT code, 6 runs (103 atoms): 385 to 511 s each on 16 vCPUs (AMD EPYC)."]}